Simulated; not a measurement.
{"formula": "MgZr3Ni8", "space_group": "R3m", "property": "plasma frequency and Fermi velocity", "method": {"name": "r²SCAN", "program": "The DFT code and BoltzTraP2 26.3.1", "known_error": "In our tests on 28 metals, its plasma frequencies missed the measured ones by 13% in the median and were mostly too high, most of all in the magnets Fe and FeSn, at 1.7 and 2.6 times the measured."}, "notes": ["BoltzTraP2 interpolated the bands from 1030 irreducible k-points. The sums over the Fermi surface are at 300 K, without spin–orbit coupling. The plasma frequency is Drude's, unscreened. All electrons are taken to have one mean free path λ, which isn't calculated. Correlations that make electrons heavier are left out."], "values": {"plasma_frequency_eV": 1.99, "rms_fermi_velocity_1e5_m_per_s": 1.79, "resistivity_times_mean_free_path_1e-16_ohm_m2": 25.9, "lowest_plasma_frequency_eV": 1.74, "highest_plasma_frequency_eV": 2.11, "resistivity_times_mean_free_path_along_best_axis_1e-16_ohm_m2": 23.8, "resistivity_times_mean_free_path_along_worst_axis_1e-16_ohm_m2": 31.2}, "structure": {"cell": {"a": 4.845, "c": 23.833}, "sites": [["Mg", "3a", 0, 0, 0], ["Zr", "3a", 0, 0, 0.1225], ["Zr", "3a", 0, 0, 0.5074], ["Zr", "3a", 0, 0, 0.6341], ["Ni", "3a", 0, 0, 0.317], ["Ni", "3a", 0, 0, 0.8167], ["Ni", "9b", 0.165, 0.835, 0.4002], ["Ni", "9b", 0.1676, 0.8324, 0.899]], "relaxed_in": "r²SCAN", "starting_structure": "a calculated one from the Alexandria database"}, "ground_state": {"method": "r²SCAN", "program": "dft", "energy_above_hull_meV_per_atom": 17, "magnetic_order": "none"}, "notes_on_the_results": {"notes": ["The plasma frequency is 2.11 eV in the ab plane and 1.74 along c, with a root mean square of 1.99. On their own k-mesh, these sums have 0.64 states per eV and atom at the Fermi level.", "The resistivity times λ is 23.8 × 10⁻¹⁶ Ω m² in the ab plane and 31.2 along c, with a harmonic mean of 25.9."]}, "run_times": {"this_property": ["r²SCAN single point with band energies (12 atoms, 256 k-points, bands at 58 k-points): 28 s on 4 vCPUs (AMD EPYC).", "r²SCAN single point with band energies, 7 runs (12 atoms, 256 k-points): from 15 s (bands at 144 k-points) to 45 s (bands at 515 k-points) on 16 vCPUs (AMD EPYC), summing to 3.9 min.", "BoltzTraP2, band interpolation and Boltzmann transport, 4 runs (12 atoms, 10 bands): from 5 s (58 irreducible k-points) to 10 s (1,030 irreducible k-points) on 4 vCPUs (AMD EPYC), summing to 26 s.", "Together these used 65 vCPU-minutes."]}}